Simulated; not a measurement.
{"material": "amorphous SiO₂/largely crystalline HfO₂ with an oxide layer of 75% Mo and 25% Ba", "family": "dipole layers between amorphous silica and largely crystalline hafnia", "design": {"dopant": "Mo", "codopant": "Ba", "share": 25}, "added_cations_1e14_per_cm2": {"Ba": 1.81, "Mo": 5.44}, "method": "Learned potentials made this structure. NEP89 quenched the two films, and PET-MAD relaxed them, and then, with every mass set to 25 u, melted the middle of the stack at 5000 K, held it at 3200 K for 4.5 ps, cooled it to 1400 K in 9 ps and then to 100 K, and relaxed it. r²SCAN at 500 eV (PAW, Γ point, dipole correction) then relaxed it for up to 12 steps, towards 0.12 eV/Å. Atoms tagged 0 stayed where the potentials put them, and those tagged 2 moved as one body. The undoped stacks' and crystalline oxides' values were calculated beforehand in the DFT code, with the same PAW files. A threshold shift is the vacuum step of a blank, which is the same stack with a layer of HfO₂, less this stack's.", "check_against_measurements": "This method missed its check: for six elements, differences between mean shifts were 0.32 V off, where 0.25 was allowed and predicting no change gives 0.44. That supports a large change's direction, and not its size. The other quantities are unchecked. No measured shift was compared for Ba. No measured shift was compared for Mo.", "limits": "There is no silicon channel, gate metal or fixed charge, and the layer was put at the interface by hand. The potentials have no explicit long-range electrostatics. PET-MAD's energies favour large dipoles more than r²SCAN's do, so it probably exaggerates differences between layers. The slab's free faces can set its gap. The melt's height is fixed by an assumed volume for each oxide, which the added thickness mostly repeats.", "note": "This is one small glass. Its step scatters from glass to glass by 0.6 to 1.2 V, depending on the layer, so only the mean of many is a prediction. A state's shares are as the DFT code divides it among the atoms, and another division would give other shares.", "zero_of_the_shifts": "The blank only adds HfO₂ to HfO₂, which should shift nothing, yet its vacuum step lies 0.26 ± 0.05 V from that of the stack with no layer, for an unknown cause. So the zero of these shifts is unsure by about that much, and those from the blank were mostly more negative than the measured ones.", "threshold_shift_of_all_cells_V": {"mean": -0.727, "standard_error": 0.089, "cells": 125, "mean_from_the_stack_with_no_layer": -0.458}, "r2SCAN": {"vacuum_step_hafnia_less_silica_eV": 1.083, "slab_gap_eV": 2.966, "highest_filled_state_shares": {"Si": 0.0, "O": 0.95, "Hf": 0.05, "Mo": 0.0, "Ba": 0.0}, "lowest_empty_state_shares": {"Si": 0.0, "O": 0.4, "Hf": 0.02, "Mo": 0.57, "Ba": 0.01}, "threshold_shift_V": -1.935, "largest_force_left_eV_per_angstrom": 1.318, "dopants": {"Ba": {"effective_coordination_number": 6.05, "oxygen_bond_angstrom": 2.677, "share_of_its_oxygens_on_Si": 0.15, "share_of_its_oxygens_on_Hf": 0.08}, "Mo": {"effective_coordination_number": 4.02, "oxygen_bond_angstrom": 1.789, "share_of_its_oxygens_on_Si": 0.0, "share_of_its_oxygens_on_Hf": 0.54}}, "Si_O_Si_bridges": 48, "oxygens_on_one_Si": 0, "O_O_bonds": 0}, "structure_from_the_learned_potentials": {"cell_angstrom": [10.5, 10.5, 31.0], "elements": "Si O Si O O O O O O Si O O O O Si Si O Si O Si O O O O Si O Si Si O O Si O O Si Si Si O O O Si O Si O O O Si Si Si Si O O O O O O O O O O O Si Si O O Si O O Si O O O O O O O Hf Hf O O Hf O O O Hf O O Hf O Hf O O Hf O Hf O O Hf Hf O O Hf O O Hf O O O O Hf Hf Hf O O O O O Hf O Hf O O O O O O O O Hf Hf O O O Hf Hf Hf O O O O O O Hf Hf O O O O O O O Mo O O Mo Mo O O O O O Ba Mo Mo Ba O O Mo O O O O O", "tags": "0001010000110101000111100111100111110110010100100001100100011101111000111121211111212121212121111122121121212222111221222221121112212212122212221111111111111111111111111111", "positions_angstrom": [[9.522, 5.212, 6.656], [1.116, 10.161, 7.866], [8.882, 2.516, 6.649], [1.521, 9.917, 12.017], [2.77, 6.05, 5.824], [8.236, 2.906, 12.662], [8.828, 3.955, 5.872], [6.67, 3.954, 9.222], [2.35, 8.626, 5.941], [1.227, 9.735, 6.277], [0.369, 7.575, 12.694], [9.113, 5.504, 12.695], [7.623, 1.512, 6.382], [4.593, 8.317, 10.285], [9.323, 7.994, 6.596], [3.39, 4.429, 9.391], [2.025, 3.406, 5.561], [4.542, 7.228, 9.107], [2.175, 1.933, 7.612], [2.685, 0.403, 11.398], [8.57, 1.176, 10.754], [0.758, 1.875, 9.76], [2.301, 1.917, 11.842], [5.944, 7.46, 8.288], [6.15, 8.318, 6.908], [4.084, 10.32, 11.953], [9.4, 7.045, 12.226], [10.278, 8.042, 9.647], [2.773, 0.309, 9.781], [8.635, 5.38, 8.024], [1.447, 2.0, 6.154], [7.362, 9.356, 10.713], [6.191, 2.116, 11.158], [7.203, 9.198, 12.33], [7.53, 1.616, 11.931], [1.319, 2.879, 10.927], [1.71, 0.561, 5.434], [4.267, 3.114, 9.722], [5.752, 8.487, 12.673], [3.375, 7.465, 6.392], [9.518, 6.581, 5.813], [9.222, 4.036, 11.992], [7.717, 8.217, 6.488], [4.242, 5.766, 9.769], [3.365, 7.484, 8.017], [2.111, 4.739, 6.537], [1.558, 8.273, 11.847], [8.258, 4.146, 8.999], [6.875, 0.624, 7.548], [3.033, 4.495, 7.833], [9.944, 7.774, 8.102], [7.295, 0.265, 12.85], [0.22, 3.375, 12.027], [5.924, 9.937, 7.0], [8.842, 2.826, 8.247], [9.9, 9.575, 10.023], [4.935, 7.755, 5.937], [0.576, 4.932, 7.036], [10.242, 9.147, 5.907], [1.294, 7.89, 10.264], [8.466, 10.283, 9.94], [5.8, 2.658, 9.669], [5.98, 1.523, 8.54], [9.355, 7.083, 10.599], [4.384, 8.724, 11.817], [8.929, 4.271, 10.438], [8.276, 8.072, 12.836], [1.67, 0.915, 8.764], [10.326, 1.927, 6.277], [8.086, 10.448, 8.393], [2.058, 4.188, 10.317], [3.075, 7.882, 12.321], [2.902, 1.24, 17.177], [1.77, 8.795, 21.561], [1.44, 4.618, 25.562], [3.184, 10.388, 21.434], [8.445, 6.063, 24.032], [8.261, 10.131, 17.743], [7.278, 8.934, 20.547], [0.075, 7.71, 21.491], [8.464, 0.832, 21.766], [10.03, 1.224, 19.632], [6.688, 2.227, 23.556], [10.209, 2.104, 21.381], [1.433, 2.174, 25.499], [8.564, 6.541, 21.828], [3.188, 3.47, 25.138], [10.486, 6.443, 19.79], [6.69, 3.477, 25.142], [7.286, 8.457, 15.586], [4.943, 9.869, 25.558], [1.405, 4.831, 19.496], [10.187, 7.47, 23.541], [3.291, 7.125, 21.266], [4.826, 9.483, 18.04], [9.925, 8.856, 19.915], [8.459, 10.335, 19.801], [0.726, 8.013, 18.389], [6.693, 10.197, 23.745], [8.446, 9.875, 25.556], [6.584, 2.056, 21.412], [3.193, 4.941, 23.746], [1.171, 9.988, 18.464], [6.488, 7.322, 21.233], [10.189, 10.196, 23.735], [4.947, 0.91, 21.966], [3.188, 2.22, 23.55], [4.676, 6.86, 16.862], [4.943, 0.812, 24.036], [10.193, 8.724, 25.124], [1.44, 0.808, 24.024], [10.182, 2.224, 23.544], [1.465, 6.244, 21.881], [0.245, 1.515, 16.879], [5.534, 3.438, 20.584], [8.441, 2.182, 25.508], [4.943, 6.06, 24.035], [6.492, 4.818, 17.545], [3.194, 8.722, 25.128], [6.703, 7.475, 23.55], [3.196, 7.468, 23.546], [3.195, 10.193, 23.738], [4.937, 4.621, 25.566], [1.396, 1.014, 21.904], [8.277, 3.328, 21.284], [1.442, 7.427, 25.494], [8.153, 2.673, 16.476], [8.828, 5.024, 20.43], [4.916, 1.071, 18.489], [8.452, 7.431, 25.507], [6.692, 4.948, 23.753], [1.566, 2.965, 18.844], [8.441, 0.816, 24.03], [1.442, 6.055, 24.028], [5.178, 4.774, 19.244], [4.936, 2.178, 25.512], [3.269, 4.273, 16.229], [4.948, 7.428, 25.505], [8.442, 4.625, 25.563], [10.192, 4.942, 23.742], [6.962, 5.699, 20.022], [6.698, 8.725, 25.134], [10.188, 3.471, 25.134], [1.444, 9.869, 25.549], [4.94, 6.17, 21.976], [2.474, 7.534, 19.386], [3.347, 0.74, 19.677], [4.892, 7.001, 19.504], [0.624, 4.088, 15.205], [9.439, 10.199, 15.02], [8.128, 4.287, 17.008], [4.432, 8.781, 21.356], [8.446, 5.352, 15.655], [1.77, 5.187, 15.931], [4.49, 2.636, 15.913], [5.63, 3.59, 15.017], [2.436, 8.249, 17.113], [9.877, 7.99, 16.838], [1.207, 5.817, 17.6], [9.218, 4.501, 18.472], [6.112, 6.215, 14.882], [8.691, 9.233, 16.254], [3.961, 7.939, 18.026], [0.752, 1.613, 14.42], [4.657, 3.054, 18.015], [6.651, 1.047, 19.592], [1.394, 1.253, 18.124], [2.122, 6.419, 14.815], [5.432, 1.2, 16.458], [3.265, 5.073, 19.98], [3.382, 2.048, 14.698], [0.188, 4.0, 20.878]]}, "structure_after_r2SCAN": {"cell_angstrom": [10.5, 10.5, 31.0], "elements": "Si O Si O O O O O O Si O O O O Si Si O Si O Si O O O O Si O Si Si O O Si O O Si Si Si O O O Si O Si O O O Si Si Si Si O O O O O O O O O O O Si Si O O Si O O Si O O O O O O O Hf Hf O O Hf O O O Hf O O Hf O Hf O O Hf O Hf O O Hf Hf O O Hf O O Hf O O O O Hf Hf Hf O O O O O Hf O Hf O O O O O O O O Hf Hf O O O Hf Hf Hf O O O O O O Hf Hf O O O O O O O Mo O O Mo Mo O O O O O Ba Mo Mo Ba O O Mo O O O O O", "tags": "0001010000110101000111100111100111110110010100100001100100011101111000111121211111212121212121111122121121212222111221222221121112212212122212221111111111111111111111111111", "positions_angstrom": [[9.522, 5.212, 6.656], [1.116, 10.161, 7.866], [8.882, 2.516, 6.649], [1.518, 9.87, 11.939], [2.77, 6.05, 5.824], [8.22, 2.941, 12.624], [8.828, 3.955, 5.872], [6.67, 3.954, 9.222], [2.35, 8.626, 5.941], [1.227, 9.735, 6.277], [0.402, 7.538, 12.693], [9.136, 5.508, 12.693], [7.623, 1.512, 6.382], [4.618, 8.332, 10.266], [9.323, 7.994, 6.596], [3.388, 4.425, 9.398], [2.025, 3.406, 5.561], [4.542, 7.228, 9.107], [2.175, 1.933, 7.612], [2.666, 0.391, 11.404], [8.584, 1.196, 10.732], [0.753, 1.877, 9.753], [2.302, 1.913, 11.851], [5.944, 7.46, 8.288], [6.15, 8.318, 6.908], [4.071, 10.314, 11.948], [9.415, 7.053, 12.252], [10.277, 8.034, 9.661], [2.782, 0.336, 9.776], [8.635, 5.38, 8.024], [1.447, 2.0, 6.154], [7.396, 9.36, 10.699], [6.202, 2.097, 11.147], [7.233, 9.222, 12.314], [7.554, 1.628, 11.924], [1.319, 2.864, 10.936], [1.71, 0.561, 5.434], [4.275, 3.119, 9.711], [5.779, 8.531, 12.648], [3.375, 7.465, 6.392], [9.518, 6.581, 5.813], [9.217, 4.053, 11.978], [7.717, 8.217, 6.488], [4.236, 5.768, 9.761], [3.365, 7.484, 8.017], [2.111, 4.739, 6.537], [1.583, 8.238, 11.839], [8.258, 4.146, 8.999], [6.875, 0.624, 7.548], [3.033, 4.495, 7.833], [9.944, 7.774, 8.102], [7.335, 0.278, 12.834], [0.226, 3.412, 12.016], [5.924, 9.937, 7.0], [8.842, 2.826, 8.247], [9.928, 9.585, 9.994], [4.935, 7.755, 5.937], [0.576, 4.932, 7.036], [10.242, 9.147, 5.907], [1.29, 7.836, 10.252], [8.494, 10.293, 9.938], [5.804, 2.655, 9.676], [5.98, 1.523, 8.54], [9.333, 7.112, 10.62], [4.393, 8.725, 11.81], [8.948, 4.292, 10.419], [8.301, 8.103, 12.854], [1.67, 0.915, 8.764], [10.326, 1.927, 6.277], [8.086, 10.448, 8.393], [2.056, 4.171, 10.307], [3.105, 7.835, 12.261], [2.615, 2.836, 17.028], [2.16, 10.062, 21.771], [1.828, 5.841, 25.712], [3.572, 11.687, 21.559], [8.834, 7.286, 24.182], [8.555, 11.093, 17.895], [7.791, 10.108, 20.747], [0.48, 8.963, 21.644], [8.864, 2.062, 21.902], [10.33, 2.566, 19.75], [7.077, 3.45, 23.706], [10.582, 3.373, 21.567], [1.822, 3.397, 25.649], [8.938, 7.766, 22.001], [3.577, 4.693, 25.288], [10.79, 7.711, 19.902], [7.078, 4.7, 25.292], [7.799, 9.428, 15.616], [5.332, 11.091, 25.708], [1.763, 6.185, 19.728], [10.575, 8.693, 23.691], [3.683, 8.421, 21.449], [5.355, 10.782, 18.353], [10.448, 10.205, 20.094], [8.84, 11.54, 19.916], [1.134, 9.457, 18.509], [7.082, 11.42, 23.895], [8.834, 11.098, 25.706], [7.006, 3.261, 21.572], [3.582, 6.164, 23.896], [1.014, 11.453, 18.102], [6.908, 8.546, 21.443], [10.578, 11.419, 23.885], [5.328, 2.181, 22.104], [3.576, 3.443, 23.701], [4.978, 8.245, 17.064], [5.332, 2.034, 24.186], [10.581, 9.947, 25.274], [1.829, 2.031, 24.174], [10.57, 3.447, 23.695], [1.844, 7.476, 21.977], [0.019, 3.352, 17.023], [5.926, 4.502, 20.497], [8.83, 3.405, 25.658], [5.332, 7.282, 24.185], [6.821, 6.106, 17.728], [3.583, 9.945, 25.279], [7.092, 8.698, 23.7], [3.585, 8.691, 23.696], [3.583, 11.416, 23.888], [5.326, 5.843, 25.716], [1.768, 2.279, 22.028], [8.633, 4.586, 21.512], [1.831, 8.65, 25.644], [7.823, 3.45, 17.368], [9.182, 6.258, 20.61], [5.345, 2.422, 18.72], [8.841, 8.654, 25.657], [7.08, 6.17, 23.903], [1.788, 4.303, 19.034], [8.829, 2.038, 24.18], [1.83, 7.277, 24.178], [5.515, 6.059, 19.424], [5.324, 3.4, 25.662], [3.906, 5.823, 16.048], [5.336, 8.651, 25.655], [8.831, 5.848, 25.713], [10.58, 6.164, 23.892], [7.292, 6.912, 20.225], [7.086, 9.948, 25.284], [10.577, 4.694, 25.284], [1.832, 11.091, 25.699], [5.322, 7.407, 22.12], [2.814, 8.847, 19.558], [3.742, 1.939, 19.742], [5.247, 8.288, 19.696], [1.212, 5.469, 15.243], [9.837, 11.336, 15.236], [8.308, 5.121, 17.334], [4.812, 10.073, 21.505], [8.72, 5.737, 15.742], [2.274, 6.602, 16.012], [4.715, 3.859, 16.04], [6.124, 4.514, 15.273], [2.862, 9.831, 17.384], [10.316, 9.052, 16.97], [1.755, 7.019, 17.744], [9.434, 5.589, 18.694], [6.391, 7.14, 15.32], [9.102, 10.271, 16.399], [4.367, 9.323, 18.277], [1.208, 2.847, 14.792], [4.865, 4.333, 18.046], [7.084, 2.199, 19.791], [1.219, 2.804, 18.136], [2.366, 7.98, 15.02], [5.276, 2.254, 16.65], [3.645, 6.335, 20.162], [3.681, 3.503, 14.664], [0.53, 5.27, 21.068]]}, "run_times": ["melt and quench of 2 cells with the learned potential PET-MAD, 64 runs (172 atoms): 2,215 to 5,011 s each on 4 vCPUs (AMD EPYC, Intel Xeon).", "r²SCAN relaxation, 128 runs (172 atoms): 112 to 2,247 s each on 16 vCPUs (AMD EPYC, Intel Xeon).", "HSE06 single point, 4 runs (172 atoms): 556 to 752 s each on 16 vCPUs (AMD EPYC, Intel Xeon)."]}